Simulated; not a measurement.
{"formula": "YIrPtGe2", "space_group": "P4/nmm", "property": "Mössbauer parameters", "of": {"nucleus": "193Ir"}, "method": {"name": "r²SCAN", "program": "dft", "known_error": "These runs use's own PAW data, which differ from the ground state's."}, "notes": ["Spin–orbit coupling is left out, which can move the gradients at and beside Ir and Pt. In our tests it moved some heavy elements' by next to nothing, and Bi's in Bi₂Se₃ by over half."], "structure": {"origin_choice": 2, "cell": {"a": 4.161, "c": 10.406}, "sites": [["Y", "2c", 0.25, 0.25, 0.2444], ["Ir", "2a", 0.75, 0.25, 0], ["Pt", "2c", 0.25, 0.25, 0.638], ["Ge", "2b", 0.75, 0.25, 0.5], ["Ge", "2c", 0.25, 0.25, 0.8714]], "relaxed_in": "r²SCAN", "starting_structure": "a calculated one from the Open Quantum Materials Database"}, "values": {"sites": {"Ir": {"isomer_shift_mm_per_s": -0.56, "quadrupole_splitting_mm_per_s": 0.69, "Vzz_1e21_V_per_m2": 4.5, "asymmetry": 0, "Vzz_axis": "along c"}}}, "ground_state": {"method": "r²SCAN", "program": "dft", "energy_above_hull_meV_per_atom": 0, "magnetic_order": "none"}, "notes_on_the_results": {"notes": ["The parameters are for atoms at rest. Velocities are for the γ ray of 73 keV. The splitting has the sign of eQVzz, for the ground level's tabulated quadrupole moment Q of +751 mb (Stone, IAEA, INDC(NDS)-0833, 2021).", "By Löwdin's projections in the DFT code, Ir's d orbitals hold 8.10 electrons, and dxy + dx²−y² − (dxz + dyz)/2 − dz² is −0.17, with z along the axis of Vzz. These counts move charge from anions to cations, so they compare only between sites with like neighbours, and to about 0.03 electron. A positive imbalance makes Vzz more positive, but uneven p orbitals, which aren't counted, often outweigh it.", "The isomer shift is against Ir metal, from the density at the nucleus by a straight line that is fitted to the measured shifts of 7 sites. So few sites make the known error itself unsure, and five of them are complex ions, which we calculated in salts of our own choice."]}, "run_times": {"this_property": ["r²SCAN single point with electric field gradients (10 atoms, 2,250 k-points): 68 s on 4 vCPUs (Intel Xeon).", "r²SCAN single point with electric field gradients on a coarser k-mesh as a check (10 atoms, 1,014 k-points): 87 s on 4 vCPUs (Intel Xeon).", "r²SCAN single point (10 atoms, 486 k-points): 24 s on 4 vCPUs (AMD EPYC).", "Together these used 12 vCPU-minutes."]}}